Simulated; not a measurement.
{"subject": "A step of wet etching: the Si–C bond of SiF₃–C₆H₅, attacked in water by F⁻, with 3 further water molecules", "context": "The cluster is a free molecule that stands for one site of a low-k film, as made or after a plasma, with no lattice to hold it. The etchant is met in ammonium fluoride and buffered HF. Clusters and etchants are crossed systematically, so this needn't be a workable etch, and one step's rate isn't a film's etch rate.", "cluster_smiles": "F[Si:1](F)(F)[c:2]1ccccc1", "etchant_smiles": "[F-:3]", "numbered_atoms": "1 is the centre, 2 leaves it, and 3 or an atom like it attacks. Protons on N, O, S and halogens are free to move, so the names are of the starting forms.", "total_charge": -1, "method": {"search": "A learned potential (OrbMol-v2), with a correction for the solvent that we fitted to DFT, searched at random for the complexes, intermediates and saddles, with protons passing directly or by way of the other molecules. It kept only paths on which the named etchant breaks the named bond, though a water may bind the centre too, and which leave the cluster's other bonds whole. So an attack by another of the molecules, on another bond or on a capping group may be faster. Most of that search ran on a quicker network that we taught to copy the potential, which then refined the lowest. All structures are closed shells, so no path by way of radicals, or of the solid's own electrons and holes, was searched.", "structures_and_vibrations": "B3LYP-D4 in PySCF, in a C-PCM continuum of water with SMD's radii (but at least 2 Å for metals), then converged the lowest candidates, followed each saddle downhill to both its ends by relaxations in short steps, and gave the vibrations, by differences of its forces. Its basis is def2-SVP on H to F, and def2-TZVP on heavier atoms without the main groups' f functions, with diffuse functions on N, chalcogens and halogens. Every structure, vibration and energy here is from DFT or beyond. ", "energies": "Final energies are single points by PySCF, in the def2-TZVPD basis with density fitting, in SMD's continuum of water at 25 °C, with SMD18's radii for Br and I and at least 2 Å for each metal. Elements past Kr have def2's scalar-relativistic core potentials, and there is no other relativity, no spin–orbit coupling and no counterpoise correction. The second continuum is C-PCM, with 1.2 times the van der Waals radii (1.32 Å for H, and at least 2.4 Å for metals) and no surface tensions. The values in a vacuum are on the same structures. There most ions with two or more negative charges don't bind their last electrons, which only the basis holds in. CCSD(T) is a composite estimate of its basis limit in a vacuum, with ωB97M-V's solvation energy added: Hartree–Fock in quadruple zeta, MP2's correlation extrapolated from triple and quadruple zeta (both by PySCF), and Psi4's DLPNO-CCSD(T) less its local MP2 in triple zeta, with its normal cut-offs, but for a tight one on pairs and looser ones on triples. The bases are jun-cc-pV(n+d)Z for H, B to F and Al to Cl, cc-pwCVnZ for the d block, and aug-cc-pwCVnZ less its highest diffuse shell for the heavier p block, with core potentials from Cu on. The d block's outer cores and the heavier p block's d shells are correlated, and other cores are frozen. On 14 small reactions of ours, the local approximation was 0.014 eV (0.6% of their mean size) from canonical CCSD(T) on average, and at most 0.04 eV (3%), and bound every complex a little too weakly.", "charges_and_bond_orders": "Charges, Wiberg's bond orders (both in intrinsic atomic orbitals) and frontier levels are ωB97M-V's in SMD. Atoms are numbered by their lines in that point's own structure, and angles are in degrees.", "free_energies": "A free energy adds to each method's energy the zero-point and thermal terms of a rigid rotor and harmonic oscillator, with Grimme's free-rotor entropy for soft modes, at 1 mol/L. Each state is the lowest arrangement that was found for it, with no symmetry number or entropy of conformers, so values are for one bond. Changes of conformer and of hydrogen bonds, the moves of protons away from an intermediate's centre or within the reactants' and products' complexes, and a metal's uptake of water are all taken to be fast.", "barriers_and_rates": "The barrier is the largest rise in free energy along the path, from the separate reactants, their complex, or any intermediate that is reached before that rise's top. B3LYP-D4, with estimated thermal terms, judges which minima off the path are so reached. But where such a minimum seemed deep enough to raise the barrier, and its way in lay within about 30 kJ/mol of that top, ωB97M-V at 25 °C settles it for all methods. Every method's barrier is along the path that is lowest by ωB97M-V, which needn't be its own lowest. Rates are Eyring's, with no tunnelling or recrossing. The continuum is that of pure water at 25 °C at every temperature, which is a rough stand-in for a hot or concentrated bath, and its own entropy is counted in the energy. Bringing molecules together costs a gas's entropy here, so a barrier from the separate reactants probably grows too fast with temperature, by roughly 15 kJ/mol in 100 K, and these rates give no reliable activation energy."}, "known_errors": "These calculations missed their check against measurements, in every method. On 31 measured rates of molecules in water, ωB97M-V's barriers are 13 kJ/mol (17%) off on average, which is over a hundredfold in rate. It orders 49 of 53 clearly different pairs of molecules' rates rightly, but its differences are about as far off as the measured ones are large. Against 19 etch rates of Si, Ge and their compounds, each taken as one site's barrier, it's 27 kJ/mol (30%) off, and orders only 16 of 21 clear pairs rightly, so it doesn't predict selectivities. Its 22 activation energies are 30 kJ/mol (51%) too low on average. No molecule tested an oxidation, fluoride's attack on Si, or any bond of Si or Ge but Si–O, and nothing tested HfO₂, ZrO₂, a low-k film or any III–V compound but AlN. In our own tests, three new searches in place of the one, with an earlier and less thorough way of following them up, moved 102 barriers by 4 kJ/mol (6%) on average, 13 of them by over 10, and by at most 26. Converging and vibrating the structures again in a triple-zeta basis on every atom moved 21 smaller cases' barriers by 1.2 kJ/mol (1.4%) on average, and by at most 4. The forces leave out the grid's response. Adding it, on a finer grid, moved 34 structures' free energies by 0.3 kJ/mol on average (0.4% of a typical barrier), and by at most 3.", "separate_reactants": {"about": "The zero of every level is the cluster alone at 1 mol/L, and the etchant together with its waters at 1 mol/L, each in the continuum.", "cluster": {"centre": "Si2", "centre's_charge": 2.03, "centre's_neighbours": [{"atoms": "Si2–C5", "group": "C(C)(C), which leaves", "length_ang": 1.817, "bond_order": 0.8, "charge": -0.51}, {"atoms": "Si2–F1", "group": "F", "length_ang": 1.599, "bond_order": 0.66, "charge": -0.57, "hydrogen_bonds_accepted": 0, "angle_from_the_leaving_atom": 114}, {"atoms": "Si2–F3", "group": "F", "length_ang": 1.595, "bond_order": 0.66, "charge": -0.57, "hydrogen_bonds_accepted": 0, "angle_from_the_leaving_atom": 113}, {"atoms": "Si2–F4", "group": "F", "length_ang": 1.596, "bond_order": 0.66, "charge": -0.57, "hydrogen_bonds_accepted": 0, "angle_from_the_leaving_atom": 113}], "highest_filled_eV": -9.658, "lowest_empty_eV": 0.837, "imaginary_modes_counted_as_real_per_cm": ["10i"]}, "etchant_with_its_waters": {"molecules": "F⁻ + 3 H₂O", "highest_filled_eV": -11.043, "imaginary_modes_counted_as_real_per_cm": ["44i"]}}, "mechanism": "associative: the centre takes a new group, and the bond breaks afterwards", "lowest_path_found": [{"point": "held point 1", "what": "No lower saddle was found for this part, in which Si2–F11 forms. In its place this is the structure relaxed with Si2–F11 held apart, from which DFT falls to the bonded side when it's let go.", "force_left_on_that_bond_eV_per_ang": 0.04, "free_energy_at_25_C_kJ_per_mol": {"ωB97M-V": 31.2, "PBE0-D3(BJ)": 32.9, "r²SCAN-D4": 27.7, "LC-ωPBE-D3(BJ)": 33.4, "ωB97M-V in C-PCM": 39.6}, "energy_without_thermal_terms_by_ωB97M-V_kJ_per_mol": -27.0, "centre": "Si2", "centre's_charge": 2.02, "centre's_neighbours": [{"atoms": "Si2–C5", "group": "C(C)(C), which leaves", "length_ang": 1.818, "bond_order": 0.8, "charge": -0.49}, {"atoms": "Si2–F1", "group": "F", "length_ang": 1.594, "bond_order": 0.66, "charge": -0.57, "hydrogen_bonds_accepted": 0, "angle_from_the_leaving_atom": 114}, {"atoms": "Si2–F3", "group": "F", "length_ang": 1.593, "bond_order": 0.66, "charge": -0.56, "hydrogen_bonds_accepted": 0, "angle_from_the_leaving_atom": 114}, {"atoms": "Si2–F4", "group": "F", "length_ang": 1.603, "bond_order": 0.65, "charge": -0.57, "hydrogen_bonds_accepted": 0, "angle_from_the_leaving_atom": 112}, {"atoms": "Si2–F11", "group": "F", "length_ang": 3.279, "bond_order": 0, "charge": -0.69, "hydrogen_bonds_accepted": 3, "angle_from_the_leaving_atom": 77}], "other_imaginary_modes_counted_as_real_per_cm": ["23i"]}, {"point": "intermediate 1", "what": "an adduct", "molecules": "SiC₆H₅F₄⁻ + 3 H₂O", "free_energy_at_25_C_kJ_per_mol": {"ωB97M-V": -20.2, "PBE0-D3(BJ)": -12.1, "r²SCAN-D4": -18.6, "LC-ωPBE-D3(BJ)": -13.9, "ωB97M-V in C-PCM": -20.9}, "energy_without_thermal_terms_by_ωB97M-V_kJ_per_mol": -94.4, "centre": "Si2", "centre's_charge": 1.95, "centre's_neighbours": [{"atoms": "Si2–C5", "group": "C(C)(C), which leaves", "length_ang": 1.869, "bond_order": 0.73, "charge": -0.45}, {"atoms": "Si2–F1", "group": "F", "length_ang": 1.645, "bond_order": 0.6, "charge": -0.6, "hydrogen_bonds_accepted": 0, "angle_from_the_leaving_atom": 122}, {"atoms": "Si2–F3", "group": "F", "length_ang": 1.657, "bond_order": 0.58, "charge": -0.59, "hydrogen_bonds_accepted": 1, "angle_from_the_leaving_atom": 119}, {"atoms": "Si2–F4", "group": "F", "length_ang": 1.732, "bond_order": 0.47, "charge": -0.62, "hydrogen_bonds_accepted": 1, "angle_from_the_leaving_atom": 93}, {"atoms": "Si2–F11", "group": "F", "length_ang": 1.698, "bond_order": 0.52, "charge": -0.65, "hydrogen_bonds_accepted": 0, "angle_from_the_leaving_atom": 94}]}, {"point": "saddle 1", "what": "Between the two ends of its descents, Si2–O14 forms.", "unstable_mode_per_cm": "48i", "that_mode_mostly_changes": ["Si2–O14"], "free_energy_at_25_C_kJ_per_mol": {"ωB97M-V": 0.9, "PBE0-D3(BJ)": 13.3, "r²SCAN-D4": 2.5, "LC-ωPBE-D3(BJ)": 10.1, "ωB97M-V in C-PCM": -4.1}, "energy_without_thermal_terms_by_ωB97M-V_kJ_per_mol": -69.0, "centre": "Si2", "centre's_charge": 1.93, "centre's_neighbours": [{"atoms": "Si2–C5", "group": "C(C)(C), which leaves", "length_ang": 1.868, "bond_order": 0.71, "charge": -0.44}, {"atoms": "Si2–F1", "group": "F", "length_ang": 1.673, "bond_order": 0.56, "charge": -0.62, "hydrogen_bonds_accepted": 0, "angle_from_the_leaving_atom": 106}, {"atoms": "Si2–F3", "group": "F", "length_ang": 1.685, "bond_order": 0.54, "charge": -0.64, "hydrogen_bonds_accepted": 0, "angle_from_the_leaving_atom": 102}, {"atoms": "Si2–F4", "group": "F", "length_ang": 1.673, "bond_order": 0.56, "charge": -0.62, "hydrogen_bonds_accepted": 0, "angle_from_the_leaving_atom": 105}, {"atoms": "Si2–F11", "group": "F", "length_ang": 1.712, "bond_order": 0.5, "charge": -0.61, "hydrogen_bonds_accepted": 1, "angle_from_the_leaving_atom": 100}, {"atoms": "Si2–O14", "group": "OH₂", "length_ang": 2.939, "bond_order": 0.07, "charge": -0.81, "hydrogen_bonds_accepted": 0, "angle_from_the_leaving_atom": 178}]}, {"point": "intermediate 2", "what": "an adduct", "molecules": "SiC₆H₇OF₄⁻ + 2 H₂O", "free_energy_at_25_C_kJ_per_mol": {"ωB97M-V": -4.6, "PBE0-D3(BJ)": 9.5, "r²SCAN-D4": -3.5, "LC-ωPBE-D3(BJ)": 2.7, "ωB97M-V in C-PCM": -7.0}, "energy_without_thermal_terms_by_ωB97M-V_kJ_per_mol": -88.6, "centre": "Si2", "centre's_charge": 1.89, "centre's_neighbours": [{"atoms": "Si2–C5", "group": "C(C)(C), which leaves", "length_ang": 1.918, "bond_order": 0.67, "charge": -0.41}, {"atoms": "Si2–F1", "group": "F", "length_ang": 1.707, "bond_order": 0.52, "charge": -0.65, "hydrogen_bonds_accepted": 0, "angle_from_the_leaving_atom": 171}, {"atoms": "Si2–F3", "group": "F", "length_ang": 1.706, "bond_order": 0.5, "charge": -0.66, "hydrogen_bonds_accepted": 0, "angle_from_the_leaving_atom": 93}, {"atoms": "Si2–F4", "group": "F", "length_ang": 1.691, "bond_order": 0.52, "charge": -0.65, "hydrogen_bonds_accepted": 0, "angle_from_the_leaving_atom": 97}, {"atoms": "Si2–F11", "group": "F", "length_ang": 1.746, "bond_order": 0.46, "charge": -0.62, "hydrogen_bonds_accepted": 1, "angle_from_the_leaving_atom": 92}, {"atoms": "Si2–O14", "group": "OH₂", "length_ang": 2.007, "bond_order": 0.33, "charge": -0.7, "hydrogen_bonds_accepted": 0, "angle_from_the_leaving_atom": 88}]}, {"point": "saddle 2", "what": "Between the two ends of its descents, Si2–C5 breaks and H25 moves from O14 to C5.", "unstable_mode_per_cm": "1322i", "that_mode_mostly_changes": ["C5–H25", "O14–H25"], "free_energy_at_25_C_kJ_per_mol": {"ωB97M-V": 97.3, "PBE0-D3(BJ)": 100.5, "r²SCAN-D4": 79.6, "LC-ωPBE-D3(BJ)": 105.5, "ωB97M-V in C-PCM": 91.2}, "energy_without_thermal_terms_by_ωB97M-V_kJ_per_mol": 25.1, "centre": "Si2", "centre's_charge": 1.96, "centre's_neighbours": [{"atoms": "Si2–C5", "group": "C(C)(C), which leaves", "length_ang": 2.176, "bond_order": 0.35, "charge": -0.43}, {"atoms": "Si2–F1", "group": "F", "length_ang": 1.687, "bond_order": 0.52, "charge": -0.64, "hydrogen_bonds_accepted": 0, "angle_from_the_leaving_atom": 89}, {"atoms": "Si2–F3", "group": "F", "length_ang": 1.677, "bond_order": 0.54, "charge": -0.63, "hydrogen_bonds_accepted": 0, "angle_from_the_leaving_atom": 92}, {"atoms": "Si2–F4", "group": "F", "length_ang": 1.697, "bond_order": 0.52, "charge": -0.6, "hydrogen_bonds_accepted": 1, "angle_from_the_leaving_atom": 173}, {"atoms": "Si2–F11", "group": "F", "length_ang": 1.681, "bond_order": 0.52, "charge": -0.64, "hydrogen_bonds_accepted": 0, "angle_from_the_leaving_atom": 89}, {"atoms": "Si2–O14", "group": "OH₂", "length_ang": 1.837, "bond_order": 0.45, "charge": -0.84, "hydrogen_bonds_accepted": 0, "angle_from_the_leaving_atom": 79}], "other_changing_bonds": [{"atoms": "C5–H25", "length_ang": 1.401, "bond_order": 0.38}, {"atoms": "O14–H25", "length_ang": 1.241, "bond_order": 0.38}]}, {"point": "the products' complex", "molecules": "SiHOF₄⁻ + C₆H₆ + 2 H₂O", "free_energy_at_25_C_kJ_per_mol": {"ωB97M-V": -118.7, "PBE0-D3(BJ)": -105.0, "r²SCAN-D4": -120.5, "LC-ωPBE-D3(BJ)": -108.6, "ωB97M-V in C-PCM": -119.2}, "energy_without_thermal_terms_by_ωB97M-V_kJ_per_mol": -196.2, "centre": "Si2", "centre's_charge": 2.04, "centre's_neighbours": [{"atoms": "Si2–C5", "group": "CH(C)(C), which leaves", "length_ang": 5.495, "bond_order": 0, "charge": -0.19}, {"atoms": "Si2–F1", "group": "F", "length_ang": 1.725, "bond_order": 0.48, "charge": -0.62, "hydrogen_bonds_accepted": 1}, {"atoms": "Si2–F3", "group": "F", "length_ang": 1.64, "bond_order": 0.58, "charge": -0.61, "hydrogen_bonds_accepted": 0}, {"atoms": "Si2–F4", "group": "F", "length_ang": 1.689, "bond_order": 0.52, "charge": -0.65, "hydrogen_bonds_accepted": 0}, {"atoms": "Si2–F11", "group": "F", "length_ang": 1.64, "bond_order": 0.59, "charge": -0.61, "hydrogen_bonds_accepted": 0}, {"atoms": "Si2–O14", "group": "OH", "length_ang": 1.645, "bond_order": 0.75, "charge": -0.94, "hydrogen_bonds_accepted": 0}]}], "barrier": {"at_25_C_kJ_per_mol": {"ωB97M-V": 117.5, "PBE0-D3(BJ)": 112.6, "r²SCAN-D4": 98.3, "LC-ωPBE-D3(BJ)": 119.4, "ωB97M-V in C-PCM": 112.1}, "range_over_the_methods_kJ_per_mol": 21.1, "that_range_as_percent_of_ωB97M-V's_barrier": 18, "by_ωB97M-V_it_runs": "from intermediate 1 to saddle 2", "its_parts_by_ωB97M-V_kJ_per_mol": {"energy_in_a_vacuum": 135.8, "the_continuum": -16.3, "zero_point_energy": -8.0, "thermal_enthalpy": -5.1, "minus_T_times_entropy": 11.1}, "the_same_rise_by_the_structures'_B3LYP-D4_kJ_per_mol": 126.2}, "rates": [{"celsius": 25, "barrier_by_ωB97M-V_kJ_per_mol": 117.5, "log10_of_the_rate_per_second_with_1_mol_per_L_of_etchant": {"ωB97M-V": -7.8, "PBE0-D3(BJ)": -6.9, "r²SCAN-D4": -4.4, "LC-ωPBE-D3(BJ)": -8.1, "ωB97M-V in C-PCM": -6.8}, "log10_of_the_dilute_rate_constant_from_the_separate_reactants_by_ωB97M-V_L_per_mol_s": -4.3}, {"celsius": 80, "barrier_by_ωB97M-V_kJ_per_mol": 119.1, "log10_of_the_rate_per_second_with_1_mol_per_L_of_etchant": {"ωB97M-V": -4.7, "PBE0-D3(BJ)": -4.0, "r²SCAN-D4": -1.9, "LC-ωPBE-D3(BJ)": -5.0, "ωB97M-V in C-PCM": -3.9}}], "no_reactants'_complex": "By ωB97M-V at 25 °C, the lowest that was found lies above both the separate reactants and a saddle or held point that leads on from it, so it's left out, and the path starts from the separate reactants.", "another_path": {"mechanism": "associative: the centre takes a new group, and the bond breaks afterwards", "points": ["held point 1", "intermediate 1", {"point": "saddle 3", "what": "Between the two ends of its descents, Si2–O14 forms, Si2–C5 breaks and H25 moves from O14 to C5.", "unstable_mode_per_cm": "1244i", "that_mode_mostly_changes": ["C5–H25", "O14–H25"], "free_energy_at_25_C_kJ_per_mol": {"ωB97M-V": 101.6, "PBE0-D3(BJ)": 104.0, "r²SCAN-D4": 85.2, "LC-ωPBE-D3(BJ)": 109.2, "ωB97M-V in C-PCM": 97.3}, "energy_without_thermal_terms_by_ωB97M-V_kJ_per_mol": 32.0, "centre": "Si2", "centre's_charge": 1.97, "centre's_neighbours": [{"atoms": "Si2–C5", "group": "C(C)(C), which leaves", "length_ang": 2.146, "bond_order": 0.38, "charge": -0.44}, {"atoms": "Si2–F1", "group": "F", "length_ang": 1.683, "bond_order": 0.52, "charge": -0.64, "hydrogen_bonds_accepted": 0, "angle_from_the_leaving_atom": 89}, {"atoms": "Si2–F3", "group": "F", "length_ang": 1.669, "bond_order": 0.55, "charge": -0.63, "hydrogen_bonds_accepted": 0, "angle_from_the_leaving_atom": 92}, {"atoms": "Si2–F4", "group": "F", "length_ang": 1.673, "bond_order": 0.55, "charge": -0.63, "hydrogen_bonds_accepted": 0, "angle_from_the_leaving_atom": 171}, {"atoms": "Si2–F11", "group": "F", "length_ang": 1.69, "bond_order": 0.5, "charge": -0.61, "hydrogen_bonds_accepted": 1, "angle_from_the_leaving_atom": 89}, {"atoms": "Si2–O14", "group": "OH₂", "length_ang": 1.906, "bond_order": 0.39, "charge": -0.78, "hydrogen_bonds_accepted": 1, "angle_from_the_leaving_atom": 78}], "other_changing_bonds": [{"atoms": "C5–H25", "length_ang": 1.402, "bond_order": 0.37}, {"atoms": "O14–H25", "length_ang": 1.237, "bond_order": 0.38}]}, "the products' complex"], "barrier_at_25_C_kJ_per_mol": {"ωB97M-V": 121.8, "PBE0-D3(BJ)": 116.1, "r²SCAN-D4": 103.8, "LC-ωPBE-D3(BJ)": 123.1, "ωB97M-V in C-PCM": 118.2}}, "other_minima": [{"point": "intermediate 3", "what": "an adduct", "molecules": "SiC₆H₆OF₃⁻ + HF + 2 H₂O", "free_energy_at_25_C_kJ_per_mol": {"ωB97M-V": 5.6, "PBE0-D3(BJ)": 8.4, "r²SCAN-D4": 3.4, "LC-ωPBE-D3(BJ)": 6.9, "ωB97M-V in C-PCM": -2.4}, "energy_without_thermal_terms_by_ωB97M-V_kJ_per_mol": -71.5, "centre": "Si2", "centre's_charge": 1.9, "centre's_neighbours": [{"atoms": "Si2–C5", "group": "C(C)(C), which leaves", "length_ang": 1.873, "bond_order": 0.72, "charge": -0.44}, {"atoms": "Si2–F1", "group": "F", "length_ang": 1.649, "bond_order": 0.6, "charge": -0.6, "hydrogen_bonds_accepted": 0, "angle_from_the_leaving_atom": 120}, {"atoms": "Si2–F3", "group": "F", "length_ang": 1.72, "bond_order": 0.49, "charge": -0.66, "hydrogen_bonds_accepted": 0, "angle_from_the_leaving_atom": 94}, {"atoms": "Si2–F4", "group": "F", "length_ang": 1.743, "bond_order": 0.46, "charge": -0.63, "hydrogen_bonds_accepted": 1, "angle_from_the_leaving_atom": 92}, {"atoms": "Si2–O14", "group": "OH", "length_ang": 1.687, "bond_order": 0.69, "charge": -0.88, "hydrogen_bonds_accepted": 1, "angle_from_the_leaving_atom": 120}]}], "net_reaction": {"about": "That bond's reaction with the neutral reagent, between separate molecules in the continuum with no explicit water, each at 1 mol/L but for water, which is pure. Against eight measured equilibria, ωB97M-V's net reactions are 28 kJ/mol (109%) too favourable for the four in which HF replaces a borate's OH, and 6 (47%) off on average for the rest. Against the NBS tables (Wagman et al., J. Phys. Chem. Ref. Data 11, Suppl. 2, 1982), ωB97M-V in SMD hydrates a lone HF 14 kJ/mol (43%) too weakly, and a water 4 kJ/mol (16%) too strongly, which by itself makes the side with HF too high.", "smiles": "F + F[Si](F)(F)c1ccccc1 >> F[Si](F)(F)F + c1ccccc1", "free_energy_at_25_C_kJ_per_mol": {"ωB97M-V": -112.1, "PBE0-D3(BJ)": -104.6, "r²SCAN-D4": -117.7, "LC-ωPBE-D3(BJ)": -104.5, "CCSD(T)": -116.5, "ωB97M-V in C-PCM": -114.3}, "energy_without_thermal_terms_by_ωB97M-V_kJ_per_mol": -108.5}, "other_saddles_or_held_points": {"about": "These are the structures' own B3LYP-D4 energies, with no thermal terms, above the separate reactants. None is on the paths above.", "list": [{"between": ["the reactants' complex", "intermediate 3"], "is_a_saddle": false, "energy_kJ_per_mol": -13.9, "changing_bonds_ang": ["Si–O 3.37"]}, {"between": ["intermediate 3", "an adduct"], "is_a_saddle": true, "energy_kJ_per_mol": -7.5, "changing_bonds_ang": ["Si–F 2.11", "F–H 1.16", "O–H 1.19"]}, {"between": ["the products' complex", "an adduct"], "is_a_saddle": true, "energy_kJ_per_mol": 64.4, "changing_bonds_ang": ["Si–C 2.16", "C–H 1.40", "O–H 1.23"]}]}, "starts_in_the_search": 5498, "series": ["SiF₃ bound to an organic group, in which what changes is the group that leaves", "SiF₃–C₆H₅ with each etchant"], "structures_ang": {"the separate cluster": ["F 2.816 1.051 -1.560", "Si 1.429 1.642 -1.027", "F 0.762 2.333 -2.300", "F 1.844 2.816 -0.029", "C 0.343 0.411 -0.250", "C 0.464 0.122 1.125", "C -0.360 -0.838 1.716", "C -1.310 -1.516 0.944", "C -1.439 -1.237 -0.421", "C -0.618 -0.278 -1.019", "H 1.200 0.648 1.739", "H -0.262 -1.056 2.782", "H -1.954 -2.266 1.409", "H -2.183 -1.766 -1.022", "H -0.730 -0.066 -2.085"], "held point 1": ["F -1.877 1.391 1.588", "Si -1.894 -0.126 1.103", "F -2.831 -0.237 -0.182", "F -2.720 -0.881 2.251", "C -0.242 -0.846 0.862", "C 0.832 -0.448 1.683", "C 2.100 -1.006 1.503", "C 2.306 -1.968 0.508", "C 1.244 -2.380 -0.303", "C -0.026 -1.823 -0.130", "F -0.634 1.761 -1.264", "O 0.443 0.110 -2.936", "O 1.324 2.604 0.198", "O -2.928 2.945 -1.336", "H 0.684 0.303 2.463", "H 2.929 -0.688 2.140", "H 3.299 -2.402 0.368", "H 1.404 -3.136 -1.076", "H -0.846 -2.148 -0.774", "H 0.770 -0.624 -2.395", "H 0.017 0.732 -2.280", "H 0.562 2.265 -0.351", "H 1.696 1.812 0.611", "H -3.564 2.324 -0.953", "H -2.051 2.467 -1.298"], "intermediate 1": ["F 0.933 -2.679 2.539", "Si 0.814 -1.969 1.059", "F 1.970 -2.305 -0.080", "F 1.875 -0.734 1.652", "C -0.541 -0.749 0.653", "C -1.332 -0.917 -0.502", "C -2.308 0.020 -0.855", "C -2.537 1.134 -0.040", "C -1.779 1.309 1.123", "C -0.785 0.383 1.456", "F -0.056 -3.320 0.511", "O 2.261 1.717 0.508", "O 0.749 1.546 -1.783", "O 1.809 -0.898 -2.629", "H -1.175 -1.785 -1.145", "H -2.896 -0.122 -1.766", "H -3.306 1.864 -0.309", "H -1.956 2.173 1.768", "H -0.188 0.550 2.355", "H 1.918 2.371 1.135", "H 2.124 0.852 0.949", "H 1.242 1.652 -0.933", "H -0.165 1.355 -1.518", "H 1.906 -1.407 -1.807", "H 1.420 -0.040 -2.340"], "saddle 1": ["F 0.300 1.537 1.918", "Si -0.416 0.748 0.629", "F -1.466 2.060 0.502", "F -1.656 -0.219 0.058", "C 0.710 1.029 -0.834", "C 1.116 2.326 -1.205", "C 1.962 2.538 -2.298", "C 2.419 1.451 -3.052", "C 2.025 0.154 -2.703", "C 1.183 -0.051 -1.606", "F 0.275 -0.687 1.257", "O -2.898 -2.415 2.432", "O -0.669 -3.213 1.018", "O -2.137 0.211 2.950", "H 0.768 3.189 -0.631", "H 2.266 3.554 -2.565", "H 3.079 1.614 -3.908", "H 2.378 -0.700 -3.288", "H 0.892 -1.072 -1.347", "H -2.997 -2.979 3.213", "H -2.133 -2.795 1.934", "H -1.441 0.178 3.622", "H -0.294 -2.306 0.997", "H -2.392 -0.731 2.811", "H -0.875 -3.421 0.094"], "intermediate 2": ["F -0.303 1.824 -3.244", "Si -0.416 0.603 -2.057", "F -2.106 0.618 -2.285", "F -0.171 -0.620 -3.198", "C -0.537 -0.542 -0.522", "C -1.552 -0.404 0.445", "C -1.611 -1.224 1.579", "C -0.654 -2.226 1.771", "C 0.354 -2.399 0.816", "C 0.406 -1.566 -0.308", "F 1.305 0.803 -1.832", "O 0.518 2.016 1.535", "O 2.710 0.793 0.460", "O -0.655 2.177 -0.835", "H -2.315 0.368 0.321", "H -2.409 -1.081 2.314", "H -0.695 -2.869 2.655", "H 1.104 -3.184 0.949", "H 1.210 -1.719 -1.032", "H -0.212 2.132 0.069", "H 1.352 1.548 1.272", "H 0.003 1.348 2.015", "H 2.788 -0.122 0.770", "H -0.356 3.001 -1.254", "H 2.242 0.724 -0.403"], "saddle 2": ["F 0.564 -1.594 0.114", "Si 0.356 -0.600 -1.233", "F -0.924 -1.543 -1.766", "F 1.545 -1.468 -2.077", "C -0.973 0.653 -0.050", "C -1.736 1.651 -0.695", "C -2.936 2.120 -0.154", "C -3.400 1.606 1.062", "C -2.655 0.631 1.736", "C -1.457 0.168 1.185", "F 0.160 0.455 -2.526", "O 3.762 -2.396 -0.751", "O 3.439 -0.444 1.166", "O 1.546 0.605 -0.520", "H -1.384 2.064 -1.643", "H -3.511 2.889 -0.678", "H -4.339 1.970 1.488", "H -3.009 0.235 2.691", "H -0.882 -0.589 1.723", "H 2.955 -2.159 -1.257", "H 3.615 -3.309 -0.459", "H 3.618 -1.216 0.575", "H 3.077 -0.828 1.979", "H 2.157 0.241 0.172", "H 0.412 0.858 -0.082"], "the products' complex": ["F 1.155 -2.295 -1.154", "Si 0.825 -1.450 -2.622", "F -0.768 -1.760 -2.379", "F 0.449 -0.718 -4.097", "C -0.375 2.002 1.482", "C -0.535 1.913 0.095", "C -1.420 0.977 -0.451", "C -2.147 0.128 0.391", "C -1.989 0.217 1.781", "C -1.102 1.154 2.326", "F 1.661 -2.615 -3.419", "O 0.787 -1.641 1.456", "O 2.569 0.223 0.464", "O 1.562 -0.076 -2.098", "H 0.035 2.573 -0.564", "H -1.544 0.909 -1.534", "H -2.838 -0.604 -0.034", "H -2.561 -0.443 2.439", "H -0.978 1.222 3.410", "H 0.774 -1.964 0.531", "H -0.060 -1.177 1.568", "H 2.302 1.118 0.721", "H 1.957 -0.371 0.959", "H 1.923 -0.056 -1.180", "H 0.318 2.733 1.907"], "saddle 3": ["F 0.193 -2.658 1.190", "Si 0.454 -1.903 -0.291", "F -0.845 -2.670 -1.003", "F 1.592 -3.054 -0.710", "C -0.763 -0.264 0.376", "C -1.131 0.757 -0.530", "C -2.271 1.539 -0.327", "C -3.073 1.323 0.800", "C -2.723 0.333 1.725", "C -1.581 -0.443 1.515", "F 0.789 -1.027 -1.696", "O 2.154 1.209 -2.696", "O 3.642 1.019 -0.323", "O 1.737 -0.791 0.576", "H -0.512 0.942 -1.410", "H -2.535 2.320 -1.045", "H -3.967 1.932 0.961", "H -3.341 0.169 2.612", "H -1.315 -1.206 2.248", "H 1.588 0.451 -2.460", "H 2.749 1.276 -1.917", "H 3.575 1.786 0.266", "H 2.986 0.373 0.029", "H 1.989 -1.126 1.453", "H 0.610 -0.287 0.660"], "intermediate 3": ["F 0.571 -0.474 -3.540", "Si 0.002 -0.745 -2.016", "F -1.600 -0.591 -2.626", "F 1.654 -1.013 -1.531", "C -0.186 0.688 -0.824", "C -1.320 0.775 0.007", "C -1.452 1.797 0.952", "C -0.457 2.773 1.071", "C 0.671 2.715 0.244", "C 0.806 1.678 -0.684", "F -1.754 -1.953 2.486", "O 0.164 -2.661 1.176", "O 2.260 -0.892 1.122", "O -0.327 -2.320 -1.510", "H -2.113 0.026 -0.076", "H -2.335 1.834 1.595", "H -0.559 3.576 1.805", "H 1.450 3.477 0.328", "H 1.705 1.640 -1.306", "H 0.920 -2.032 1.294", "H -0.955 -2.231 1.931", "H 2.141 -0.848 0.149", "H 1.991 -0.015 1.436", "H -0.039 -2.610 0.209", "H -1.238 -2.594 -1.693"]}, "run_times": ["search by a learned potential (OrbMol-v2) plus a model of solvation (25 atoms): 876 s on 32 vCPUs (AMD EPYC).", "convergence of saddles, with the descents to their ends, by B3LYP-D4 in C-PCM water, in PySCF, 7 runs (25 atoms): 228 to 962 s each on 8 vCPUs (AMD EPYC).", "relaxation of the lowest candidates by B3LYP-D4 in C-PCM water, in PySCF, 5 runs (25 atoms): 221 to 523 s each on 8 vCPUs (AMD EPYC, Intel Xeon).", "vibrations by B3LYP-D4 in C-PCM water, in PySCF, 10 runs (15 to 25 atoms): 190 to 931 s each on 16 vCPUs (AMD EPYC, Intel Xeon).", "def2-TZVPD single points in PySCF, in four functionals in SMD water, and in ωB97M-V also in C-PCM and a vacuum, 10 runs (25 atoms): 466 to 636 s each on 8 vCPUs (AMD EPYC, Intel Xeon).", "search by a learned potential (OrbMol-v2) plus a model of solvation, 3 runs (10 to 15 atoms): 26 to 170 s each on 16 vCPUs (AMD EPYC, Intel Xeon).", "relaxation of the lowest candidates by B3LYP-D4 in C-PCM water, in PySCF, 5 runs (2 to 15 atoms): 12 to 149 s each on 4 vCPUs (AMD EPYC, Intel Xeon).", "vibrations by B3LYP-D4 in C-PCM water, in PySCF, 4 runs (2 to 12 atoms): 7 to 130 s each on 4 vCPUs (AMD EPYC, Intel Xeon).", "search by a learned potential (OrbMol-v2) plus a model of solvation, 2 runs (2 to 5 atoms): 11 to 22 s each on 4 vCPUs (AMD EPYC, Intel Xeon).", "def2-TZVPD single points in PySCF, in four functionals in SMD water, and in ωB97M-V also in C-PCM and a vacuum, 5 runs (2 to 15 atoms): 11 to 288 s each on 4 vCPUs (AMD EPYC, Intel Xeon)."]}